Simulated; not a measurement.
{"formula": "MoO3", "space_group": "P2_1/c", "property": "lattice thermal conductivity", "of": {"temperature_K": 600}, "method": {"name": "the phonons' Boltzmann equation with three-phonon, four-phonon and isotope scattering, and wave-like tunnelling between branches, on forces from r²SCAN", "program": "The DFT code, phono3py 4.13 and FourPhonon 1.3, with our own scripts for the force constants", "known_error": "In our test of r²SCAN near 300 K on 7 crystals with such strongly damped phonons, it was typically a factor of 1.4 from the measured value, and mostly too low."}, "notes": ["The conductivity is a mean over directions, for the perfect lattice as it is at 0 K, whether or not that survives to this temperature.", "The force constants were fitted to the forces in 70 randomly displaced supercells, with Born charges found by perturbation theory with r²SCAN.", "The strongest bonds set the cubic forces' share, which says little of a loosely held atom.", "The carriers' medians are weighted by the heat that each mode carries, and that of the free path needn't be the product of the other two. These medians follow whichever modes still carry the heat, so more scattering can raise them.", "The carriers' speed along a direction is only its part that way, and the figures that name no direction are of the mean.", "Branches are counted from the lowest at each wavevector.", "The phonons' mesh has 175 wavevectors, and a listed mode's share of the heat is that of all its equivalent wavevectors together. The modes nearest Γ also stand for the longer waves that the mesh misses, so their shares, and those of the lowest frequencies, depend on the mesh. The four-phonon rates are sampled at random, so the lifetime and share of a mode that is scattered mostly that way can be far off.", "Tunnelling between branches is in the conductivity, and is left out of the shares of the heat and of the medians. Tunnelling isn't calculated again for any figure in grains, with one isotope or without four-phonon scattering.", "The grains' walls are taken to scatter every phonon.", "Wavevectors q are in the reciprocal axes of the conventional cell.", "The remaining notes are on the crystal's structure and ground state.", "The gap in r²SCAN is typically 20 to 30% too narrow, by our tests."], "caution": "Some of these results are doubtful; see the notes after them.", "values": {"conductivity_W_per_m_K": 2.9, "conductivity_by_axis_W_per_m_K": {"a": 4.6, "b": 2.3, "c": 3.0}, "principal_conductivities_W_per_m_K": [1.9, 2.3, 4.6], "isotopically_pure_conductivity_W_per_m_K": 2.9, "conductivity_in_100_nm_grains_W_per_m_K": 2.8, "lattice_thermal_diffusivity_mm2_per_s": 1.0, "isochoric_heat_capacity_MJ_per_m3_K": 2.79, "heat_carriers": {"median_free_path_nm": 2.9, "median_speed_km_per_s": 3.1, "median_lifetime_ps": 0.95, "percent_of_heat_capacity_that_carries_half_the_heat": 3.7}, "heat_carriers_along_the_best_direction": {"median_speed_km_per_s": 2.9, "median_lifetime_ps": 0.81, "percent_of_heat_capacity_that_carries_half_the_heat": 2.6}, "heat_carriers_along_the_worst_direction": {"median_speed_km_per_s": 1.9, "median_lifetime_ps": 1.3, "percent_of_heat_capacity_that_carries_half_the_heat": 1.1}, "frequency_below_which_heat_is_carried_cm-1": {"50%": 95, "90%": 674}, "percent_of_heat_by_frequency_cm-1": {"0 to 100": 52, "100 to 200": 16, "200 to 300": 6, "300 to 400": 4, "400 to 500": 2, "500 to 600": 3, "600 to 700": 6, "700 to 800": 4, "800 to 900": 5, "over 900": 1}, "percent_of_heat_by_branch": {"1": 16, "2": 15, "3": 11, "4": 4, "5": 3, "6": 3, "7 to 96": 49}, "modes_that_carry_the_most_heat": [{"branch": 2, "at": "q = (1/7, 0, −1/5)", "equivalent_wavevectors": 2, "frequency_cm-1": 24, "speed_km_per_s": 3.4, "lifetime_ps": 26, "percent_of_heat": 2.7}, {"branch": 1, "at": "q = (1/7, 0, 0)", "equivalent_wavevectors": 2, "frequency_cm-1": 29, "speed_km_per_s": 3.3, "lifetime_ps": 14, "percent_of_heat": 1.6}, {"branch": 1, "at": "q = (0, 0, 1/5)", "equivalent_wavevectors": 2, "frequency_cm-1": 25, "speed_km_per_s": 2.9, "lifetime_ps": 16, "percent_of_heat": 1.5}, {"branch": 2, "at": "q = (0, 1/5, 0)", "equivalent_wavevectors": 2, "frequency_cm-1": 30, "speed_km_per_s": 3.1, "lifetime_ps": 12, "percent_of_heat": 1.5}, {"branch": 3, "at": "q = (1/7, 1/5, −1/5)", "equivalent_wavevectors": 4, "frequency_cm-1": 54, "speed_km_per_s": 4.7, "lifetime_ps": 3.1, "percent_of_heat": 1.3}, {"branch": 3, "at": "q = (1/7, 1/5, 0)", "equivalent_wavevectors": 4, "frequency_cm-1": 63, "speed_km_per_s": 4.8, "lifetime_ps": 2.7, "percent_of_heat": 1.2}, {"branch": 3, "at": "q = (1/7, 0, 0)", "equivalent_wavevectors": 2, "frequency_cm-1": 50, "speed_km_per_s": 5.6, "lifetime_ps": 3.3, "percent_of_heat": 1.1}, {"branch": 1, "at": "q = (0, 1/5, 0)", "equivalent_wavevectors": 2, "frequency_cm-1": 24, "speed_km_per_s": 2.7, "lifetime_ps": 12, "percent_of_heat": 1.1}], "heat_capacity_weighted_anharmonic_linewidth_percent_of_frequency": 5.2, "cubic_forces_at_classical_thermal_displacements_percent_of_harmonic": 19, "four_phonon_percent_of_heat_carrying_phonons_scattering": 19, "tunnelling_percent_of_conductivity": 36}, "structure": {"cell": {"a": 7.192, "b": 7.62, "c": 10.526, "beta": 131.97}, "sites": [["Mo", "4e", 0.0389, 0.0436, 0.2871], ["Mo", "4e", 0.4589, 0.5349, 0.7083], ["O", "4e", 0.0221, 0.239, 0.7294], ["O", "4e", 0.2073, 0.0139, 0.9976], ["O", "4e", 0.2136, 0.0538, 0.5039], ["O", "4e", 0.284, 0.5351, 0.2835], ["O", "4e", 0.2864, 0.5357, 0.7883], ["O", "4e", 0.4894, 0.739, 0.2071]], "relaxed_in": "r²SCAN", "starting_structure": "a calculated one from the Materials Project"}, "ground_state": {"method": "r²SCAN", "program": "dft", "energy_above_hull_meV_per_atom": 0, "magnetic_order": "none"}, "notes_on_the_results": {"notes": ["The direction of the lowest principal value lies 2° from the normal to a and b.", "The conductivity would be 17% higher without four-phonon scattering, and 2% lower in the relaxation-time approximation.", "Our own correction for the longest sound waves, which phono3py's mesh samples poorly, gives 6% of the conductivity.", "At 600 K its phonons are strongly damped. Heat then also shifts their frequencies, which is left out, and can change the value by a third or more.", "A separate calculation of its harmonic spectrum, by frozen waves, found no imaginary mode at its own wavevectors."]}, "run_times": {"this_property": ["Drawing of randomly displaced supercells: 4 s on 4 vCPUs (Intel Xeon).", "r²SCAN single point, 74 runs: from 12 s (96 atoms, 6 k-points) to 97 s (160 atoms, 12 k-points) on 16 vCPUs (AMD EPYC), summing to 37 min.", "r²SCAN DFPT permittivity and Born charges with their ground state (32 atoms, 36 k-points, 36-point k-mesh for the density and further k-points of its own for the field's response): 51 s on 16 vCPUs (AMD EPYC).", "phono3py and FourPhonon, phonon Boltzmann transport with three-phonon scattering and randomly sampled four-phonon processes, after a fit of force constants to given forces (32 atoms, 175 three-phonon q-points): 9.5 min on 16 vCPUs (Intel Xeon).", "Together these used 13 vCPU-hours."]}}